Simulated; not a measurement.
{"formula": "Hf4NbAl3", "space_group": "P4/mmm", "property": "plasma frequency and Fermi velocity", "method": {"name": "r²SCAN", "program": "The DFT code and BoltzTraP2 26.3.1", "known_error": "In our tests on 28 metals, its plasma frequencies missed the measured ones by 13% in the median and were mostly too high, most of all in the magnets Fe and FeSn, at 1.7 and 2.6 times the measured."}, "notes": ["BoltzTraP2 interpolated the bands from 330 irreducible k-points. The sums over the Fermi surface are at 300 K, without spin–orbit coupling. The plasma frequency is Drude's, unscreened. All electrons are taken to have one mean free path λ, which isn't calculated. Correlations that make electrons heavier are left out."], "caution": "The crystal's structure or ground state is in some doubt; see the notes after the results.", "values": {"plasma_frequency_eV": 2.24, "rms_fermi_velocity_1e5_m_per_s": 3.68, "resistivity_times_mean_free_path_1e-16_ohm_m2": 38.6, "lowest_plasma_frequency_eV": 2.02, "highest_plasma_frequency_eV": 2.62, "resistivity_times_mean_free_path_along_best_axis_1e-16_ohm_m2": 29.2, "resistivity_times_mean_free_path_along_worst_axis_1e-16_ohm_m2": 45.9}, "structure": {"cell": {"a": 4.758, "c": 6.7}, "sites": [["Hf", "4i", 0, 0.5, 0.2485], ["Nb", "1a", 0, 0, 0], ["Al", "1b", 0, 0, 0.5], ["Al", "1c", 0.5, 0.5, 0], ["Al", "1d", 0.5, 0.5, 0.5]], "relaxed_in": "r²SCAN", "starting_structure": "a calculated one from the Alexandria database"}, "ground_state": {"method": "r²SCAN", "program": "dft", "energy_above_hull_meV_per_atom": 88, "magnetic_order": "none"}, "notes_on_the_results": {"notes": ["The plasma frequency is 2.02 eV in the ab plane and 2.62 along c, with a root mean square of 2.24. On their own k-mesh, these sums have 0.27 states per eV and atom at the Fermi level.", "The resistivity times λ is 45.9 × 10⁻¹⁶ Ω m² in the ab plane and 29.2 along c, with a harmonic mean of 38.6.", "The remaining notes are on the crystal's structure and ground state.", "The crystal's relaxation moved far from the starting structure.", "The crystal's relaxation began in space group Pmma with 16 atoms in the primitive cell, and ended within 0.03 Å of the higher symmetry of space group P4/mmm."]}, "run_times": {"this_property": ["r²SCAN single point with band energies, 2 runs (8 atoms, 294 k-points): 12 s (bands at 60 k-points) and 23 s (bands at 144 k-points) on 4 vCPUs (Intel Xeon).", "r²SCAN single point with band energies, 3 runs (8 atoms, 294 k-points): from 12 s (bands at 330 k-points) to 19 s (bands at 320 k-points) on 16 vCPUs (Intel Xeon), summing to 50 s.", "BoltzTraP2, band interpolation and Boltzmann transport, 3 runs (8 atoms, 5 bands): from 4 s (60 irreducible k-points) to 4 s (330 irreducible k-points) on 4 vCPUs (AMD EPYC), summing to 12 s.", "Together these used 16 vCPU-minutes."]}}